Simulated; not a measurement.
{"formula": "Na2SrMnBr6", "space_group": "R3", "property": "refractive index and optical absorption", "method": {"name": "r²SCAN+U+rVV10 by independent particles, moved to HSE06's gap, without excitons, local fields, phonons or spin–orbit coupling", "program": "dft", "known_error": "We have no test on magnets, and in our tests on 54 other crystals with direct gaps over 1.2 eV, it missed the refractive index measured below the gap by 3% on average."}, "notes": ["In a magnet one shift for all transitions is crude, and those within an ion's own shell, which colour many such crystals, are missing.", "The onsets share the error of HSE06's gap. We have no test on such salts of divalent manganese, and in our tests on ten ionic halides without moments, to which it gave 4 to 6 eV, HSE06 was 1.1 to 2.6 eV narrower than the measured band gap.", "The remaining notes are on the crystal's structure and ground state.", "In our tests on five chlorides and bromides, the gap in r²SCAN with a U was up to 1.5 eV too narrow.", "r²SCAN+U+rVV10 can choose the wrong magnetic order, or give one to a crystal that really has none."], "caution": "The crystal's structure or ground state is in some doubt; see the notes after the results.", "values": {"refractive_index_at_long_wavelengths": 1.77, "electronic_permittivity": 3.13, "refractive_index_at_589_nm": 1.8, "birefringence_at_long_wavelengths": 0.003, "birefringence_at_589_nm": 0.003, "abbe_number": 33, "onset_of_direct_absorption_at_1_per_μm_eV": 5.42, "onset_above_band_gap_eV": 0.47, "onset_of_direct_absorption_at_10_per_μm_eV": 5.68, "direct_absorption_at_589_nm_per_μm": 0, "efficiency_of_an_ideal_solar_cell_0.5_μm_thick_by_direct_absorption_percent": 0.0}, "structure": {"cell": {"a": 7.258, "c": 19.637}, "sites": [["Na", "3a", 0, 0, 0], ["Na", "3a", 0, 0, 0.4936], ["Sr", "3a", 0, 0, 0.1943], ["Mn", "3a", 0, 0, 0.6892], ["Br", "9b", 0.0069, 0.3623, 0.4277], ["Br", "9b", 0.0369, 0.6608, 0.2684]], "relaxed_in": "r²SCAN+U+rVV10 (U = 1.7 eV on Mn)", "starting_structure": "a calculated one from the Alexandria database"}, "ground_state": {"method": "r²SCAN+U+rVV10", "program": "dft", "energy_above_hull_meV_per_atom": 48, "magnetic_order": "ferromagnetic", "kind_of_order_is_decided_in_this_method": false}, "notes_on_the_results": {"notes": ["Every transition is moved up by 0.63 eV, which makes the least direct gap 5.07 eV, as in HSE06. The band gap in HSE06 is 4.95 eV, and without phonons nothing is absorbed between the two.", "The transition across r²SCAN+U+rVV10's least direct gap, at Γ, is weak: its Kane energy 2|p|²/m is 0.20 eV, as a mean over polarisations (0.31 across c and 0.00 along c). That is summed over the 2 transitions within about 0.03 eV of the lowest. The first transition at that point whose mean Kane energy is 1 eV or more lies 0.27 eV higher.", "Direct absorption that is under 1 per μm, but can still matter in a thick piece, begins at the least direct gap of 5.07 eV.", "Some polarisation reaches 1 per μm at 5.36 eV, and at 5.45 eV all of them do, a spread of 0.09 eV. By axis, it is first reached at 5.45 eV across c and 5.36 eV along c.", "Up to 12 eV, the mean ε₂, smoothed by 0.1 eV, has peaks of 5.2 at 7.8 eV and 3.8 at 9.9 eV.", "The remaining notes are on the crystal's structure and ground state.", "The magnetic order is undecided, since the lowest states are too close to rank with confidence. The spins lie 7.3 Å or more apart and hardly couple, so they would be paramagnetic at all but the lowest temperatures.", "The gap depends on the order: in r²SCAN+U+rVV10 and on the same k-points, another state, with opposed spins and no net moment, has a gap that is 0.21 eV wider."]}, "run_times": {"this_property": ["HSE06 single point with band energies (10 atoms, 25 k-points, bands at 4 k-points, spin-polarised): 40 s on 16 vCPUs (Intel Xeon).", "r²SCAN+U+rVV10 single point with independent-particle optics (10 atoms, 150 k-points, 108 bands, k·p interpolation between the k-points, spin-polarised): 42 s on 16 vCPUs (Intel Xeon).", "r²SCAN+U+rVV10 single point with independent-particle optics (10 atoms, 150 k-points, 1 k-point for the optics, 36 empty bands, spin-polarised): 46 s on 16 vCPUs (Intel Xeon).", "Together these used 34 vCPU-minutes."]}}